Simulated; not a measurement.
{"formula": "Zr2PtGa2", "space_group": "P4/mbm", "property": "electric field gradients and quadrupole couplings", "method": {"name": "r²SCAN", "program": "dft", "known_error": "These runs use's own PAW data, which differ from the ground state's."}, "notes": ["The gradients are for atoms at rest. Vzz is the tensor's principal value of largest size. A coupling is the size of eQVzz/h, for the isotope's tabulated quadrupole moment Q (Stone, IAEA, INDC(NDS)-0833, 2021).", "Spin–orbit coupling is left out, which can move the gradients at and beside Pt. In our tests it moved some heavy elements' by next to nothing, and Bi's in Bi₂Se₃ by over half.", "We haven't compared a gradient at Pt with measurement, so the known error doesn't cover it."], "caution": "Some of these results are doubtful; see the notes after them.", "structure": {"cell": {"a": 6.513, "c": 4.202}, "sites": [["Zr", "4g", 0.172, 0.672, 0], ["Pt", "2b", 0, 0, 0.5], ["Ga", "4h", 0.3649, 0.8649, 0.5]], "relaxed_in": "r²SCAN", "starting_structure": "a calculated one from the Alexandria database"}, "values": {"sites": {"Zr": {"Vzz_1e21_V_per_m2": -5.73, "asymmetry": 0.39, "isotope": "91Zr", "quadrupole_coupling_size_MHz": 24.4, "highest_NQR_line_MHz": 7.11}, "Pt": {"Vzz_1e21_V_per_m2": -7.46, "asymmetry": 0.0, "Vzz_axis": "along c"}, "Ga": {"Vzz_1e21_V_per_m2": 3.11, "asymmetry": 0.89, "isotope": "69Ga", "quadrupole_coupling_size_MHz": 12.9, "highest_NQR_line_MHz": 7.24}}}, "ground_state": {"method": "r²SCAN", "program": "dft", "energy_above_hull_meV_per_atom": 19, "magnetic_order": "none"}, "notes_on_the_results": {"notes": ["By Löwdin's projections in the DFT code, Pt's d orbitals hold 8.87 electrons, and dxy + dx²−y² − (dxz + dyz)/2 − dz² is −0.17, with z along the axis of Vzz. These counts move charge from anions to cations, so they compare only between sites with like neighbours, and to about 0.03 electron. A positive imbalance makes Vzz more positive, but uneven p orbitals, which aren't counted, often outweigh it.", "The gradient at Pt is what is left of large parts that cancel.", "At Zr and Ga, a coarser mesh of k-points may change the gradient by up to a quarter, or by 0.04 × 10²¹ V/m² where it is small.", "Where the asymmetry is near 1, Vzz's sign and axis say little."]}, "run_times": {"this_property": ["r²SCAN single point with electric field gradients (10 atoms, 2,106 k-points): 65 s on 4 vCPUs (Intel Xeon).", "r²SCAN single point with electric field gradients on a coarser k-mesh as a check (10 atoms, 1,024 k-points): 22 s on 4 vCPUs (Intel Xeon).", "r²SCAN single point (10 atoms, 504 k-points): 22 s on 4 vCPUs (AMD EPYC).", "Together these used 7.3 vCPU-minutes."]}}